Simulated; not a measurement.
{"formula": "AgSn", "space_group": "P6_3/mmc", "property": "electric field gradients and quadrupole couplings", "method": {"name": "r²SCAN", "program": "dft", "known_error": "In our tests on 74 crystals, 83 quadrupole couplings of various elements lay typically 10% from the measured ones, and within 25% four times in five, though small ones can be far off."}, "notes": ["The gradients are for atoms at rest. Vzz is the tensor's principal value of largest size.", "Spin–orbit coupling is left out, which can move the gradients at and beside Sn. In our tests it moved some heavy elements' by next to nothing, and Bi's in Bi₂Se₃ by over half.", "The remaining notes are on the crystal's structure and ground state.", "r²SCAN puts grey tin, the reference for Sn, about 0.1 eV per atom too far below white tin, the metal (against the real difference in Mehl et al., arXiv:2010.07168). So a metal's formation energy can be about 0.1 eV too high for each Sn atom, as our fit to measured intermetallics also finds, with a wide scatter. That changes its energy above the hull only where elemental Sn is a competing phase."], "caution": "Some of these results are doubtful; see the notes after them.", "structure": {"cell": {"a": 4.376, "c": 5.577}, "sites": [["Ag", "2a", 0, 0, 0], ["Sn", "2c", "1/3", "2/3", 0.25]], "relaxed_in": "r²SCAN", "starting_structure": "a calculated one from the Alexandria database"}, "values": {"sites": {"Ag": {"Vzz_1e21_V_per_m2": -4.33, "asymmetry": 0.0, "Vzz_axis": "along c (towards a neighbouring Ag)"}, "Sn": {"Vzz_1e21_V_per_m2": 4.45, "asymmetry": 0.0}}}, "ground_state": {"method": "r²SCAN", "program": "dft", "energy_above_hull_meV_per_atom": 99, "magnetic_order": "none"}, "notes_on_the_results": {"notes": ["By Löwdin's projections, Ag's d orbitals hold 9.76 electrons, and dxy + dx²−y² − (dxz + dyz)/2 − dz² is −0.01, with z along the axis of Vzz. These counts move charge from anions to cations, so they compare only between sites with like neighbours, and to about 0.03 electron. A positive imbalance makes Vzz more positive, but uneven p orbitals, which aren't counted, often outweigh it.", "At Sn, a coarser mesh of k-points may change the gradient by up to a quarter, or by 0.04 × 10²¹ V/m² where it is small."]}, "run_times": {"this_property": ["r²SCAN single point with electric field gradients (4 atoms, 13,520 k-points): 17 s on 16 vCPUs (Intel Xeon).", "r²SCAN single point with electric field gradients (4 atoms, 5,415 k-points): 27 s on 4 vCPUs (Intel Xeon).", "r²SCAN single point (4 atoms, 2,700 k-points): 14 s on 4 vCPUs (AMD EPYC).", "Together these used 7.3 vCPU-minutes."]}}